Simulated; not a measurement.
{"formula": "NaSb", "space_group": "P2_1/c", "property": "relaxed structure and ground state", "method": {"name": "PBE", "program": "VASP 6.6.1", "in_general": "The crystal is relaxed with density functional theory in VASP, a plane-wave PAW code, using PBE, a GGA functional, with spin. DFT starts from a learned potential's guess (PET-MAD or PET-OMat) where that lies near the starting structure, and from the starting structure too where the guess goes far. A few collinear magnetic orders are tried wherever a moment survives, and the relaxation keeps the starting symmetry unless such an order lowers it. All this is at 0 K, for perfectly ordered crystals, without zero-point energy, spin–orbit coupling, a Hubbard U or long-range dispersion forces. VASP gives the energies, forces and stresses, and our own optimiser moves the atoms and the cell, with the stress corrected for the finite cutoff."}, "values": {"volume_Å3_per_atom": 30.47, "density_g_per_cm3": 3.94, "formation_energy_eV_per_atom": -0.333, "band_gap_eV": 0.37, "least_direct_gap_eV": 0.59, "magnetic_order": "none"}, "structure": {"cell": {"a": 6.816, "b": 6.404, "c": 12.569, "beta": 117.3}, "sites": [["Na", "4e", 0.2296, 0.0969, 0.3265], ["Na", "4e", 0.233, 0.6645, 0.5421], ["Sb", "4e", 0.2897, 0.1623, 0.6043], ["Sb", "4e", 0.3081, 0.5939, 0.2979]], "relaxed_in": "PBE", "starting_structure": "a measured one from the Crystallography Open Database", "before_relaxation": {"space_group": "P2_1/c", "cell": {"a": 6.8, "b": 6.34, "c": 12.48, "beta": 117.6}, "sites": [["Na", "4e", 0.2108, 0.1108, 0.3251], ["Na", "4e", 0.2179, 0.6725, 0.5409], ["Sb", "4e", 0.2932, 0.1599, 0.6051], ["Sb", "4e", 0.3076, 0.6006, 0.2954]]}}, "measured": ["Measured at an unlisted temperature: a = 6.800 Å, b = 6.340 Å, c = 12.480 Å and β = 117.60° (Wyckoff, Crystal Structures, volume 1, 1963; COD 9008950). The relaxed volume is 2.2% larger. In the measured cell, the relaxed fractional coordinates put every atom within 0.15 Å of its measured place."], "notes_on_the_results": {"notes": ["Relaxed NaSb: space group P2_1/c, 16 atoms in the primitive cell, 30.47 Å³ per atom, 3.94 g/cm³", "Neighbours: Na1 has 6 Sb at 3.26 to 3.41 Å and 3 Na (1 at 3.60, 1 at 3.87 and 1 at 3.96 Å). Na2 has 6 Sb at 3.26 to 3.39 Å and 4 Na at 3.54 to 3.96 Å. Sb1 has 2 Sb at 2.89 Å (106° apart) and 6 Na at 3.26 to 3.41 Å. Sb2 has 2 Sb at 2.89 Å (109° apart) and 6 Na at 3.26 to 3.39 Å.", "DFT ends in this structure both from the starting structure and from a learned potential's guess.", "Formation energy: −0.333 eV per atom, from bcc Na (space group Im-3m) and rhombohedral Sb (space group R-3m).", "Magnetism: no moments survive from a start with parallel spins.", "Band gap (PBE): 0.37 eV, indirect, from a point near k = (0.48, 0.39, 0.01) to a point near k = (0.28, 0, −0.05). The least direct gap is 0.59 eV, at a point near k = (0.27, 0.01, 0.04). Here k is in the reciprocal axes of the conventional cell."]}, "run_times": {"this_calculation": ["VASP, PBE single point, 3 runs (16 atoms): from 46 s (12 k-points, spin-polarised, light settings) to 93 s (48 k-points) on 32 vCPUs (AMD EPYC), summing to 3.7 min.", "The learned potential PET-OMat, finite-difference Hessian to precondition DFT's relaxation, 2 runs (16 atoms): 11 s each on 4 vCPUs (AMD EPYC).", "VASP, PBE relaxation, 2 runs (16 atoms): 3.2 min (12 k-points, 8 steps) and 4.6 min (24 k-points, 5 steps) on 32 vCPUs.", "VASP, PBE single point with band energies (16 atoms, 48 k-points, bands at 237 k-points): 10 min on 32 vCPUs (AMD EPYC).", "Together these used 12 vCPU-hours."]}}